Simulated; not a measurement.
{"formula": "K2Ti6O13", "space_group": "C2/m", "property": "band gap under pressure", "method": {"name": "r²SCAN, from cells of slightly less and more volume with the shape and atoms relaxed, at 0 K", "program": "dft", "known_error": "In our tests of r²SCAN on nine mostly stiff crystals without moments, the gap's dE/d ln V was on average 1.0 eV from the measured one and its dE/dP 7 meV per GPa, though a soft crystal's error per GPa can be many times that."}, "notes": ["The remaining notes are on the crystal's structure and ground state.", "In a wide-gap oxide of Ti, V, Nb, Ta, Mo or W, the gap in r²SCAN is typically 0 to 15% below the measured edge of absorption, by our tests."], "values": {"gap_slope_with_pressure_meV_per_GPa": 23.6, "gap_slope_with_log_volume_eV": -2.85, "least_direct_gap_slope_with_log_volume_eV": -2.54, "hydrostatic_bulk_modulus_GPa": 121}, "structure": {"cell": {"a": 15.625, "b": 3.787, "c": 9.138, "beta": 99.81}, "sites": [["K", "4i", 0.4545, 0, 0.2448], ["Ti", "4i", 0.1146, 0, 0.0965], ["Ti", "4i", 0.1709, 0, 0.4376], ["Ti", "4i", 0.2319, 0, 0.7761], ["O", "2a", 0, 0, 0], ["O", "4i", 0.0779, 0, 0.2908], ["O", "4i", 0.1346, 0, 0.6159], ["O", "4i", 0.1669, 0, 0.9157], ["O", "4i", 0.2392, 0, 0.2406], ["O", "4i", 0.2965, 0, 0.5716], ["O", "4i", 0.3581, 0, 0.887]], "relaxed_in": "r²SCAN", "starting_structure": "a measured one from the Crystallography Open Database"}, "ground_state": {"method": "r²SCAN", "program": "dft", "energy_above_hull_meV_per_atom": 0, "band_gap_eV": 3.29, "magnetic_order": "none"}, "notes_on_the_results": {"notes": ["With 2% less and more volume (steps of 0.02 in ln V), and the shape and atoms relaxed, the pressure changes by +2.51 and −2.32 GPa, which is a bulk modulus of 121 GPa. Each 1% of volume changes a by 0.60%, b by 0.17% and c by 0.28%, and the angles too.", "The r²SCAN gap changes by +57 meV when squeezed and by −57 meV when stretched, so dE/d ln V is −2.85 eV and dE/dP is 23.6 meV per GPa.", "The least direct gap changes by +51 meV when squeezed and by −50 meV when stretched, so its dE/d ln V is −2.54 eV and its dE/dP is 21.0 meV per GPa."]}, "run_times": {"this_property": ["r²SCAN relaxation in a fixed cell, 7 runs (21 atoms, 150 k-points): from 24 s (4 steps) to 38 s (5 steps) on 16 vCPUs (AMD EPYC), summing to 3.5 min.", "r²SCAN single point with band energies, 3 runs (21 atoms, 36 k-points, bands at 30 k-points): 7 to 8 s each on 16 vCPUs (AMD EPYC), summing to 23 s.", "Together these used 63 vCPU-minutes."]}}